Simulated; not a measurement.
{"formula": "Sr2ZnWO6", "space_group": "I4/m", "property": "surface energy and band edges", "of": {"face": "(1 0 0)", "termination": "O, with O at 0.47 Å beneath it as cut"}, "method": {"name": "r²SCAN on a slab, with HSE06 for the band edges that are marked so", "program": "dft", "known_error": "In our tests on ten faces, ionisation energies were on average 0.4 eV off in HSE06 and 0.8 in r²SCAN, and up to 1.1 and 1.7 too low (MgO), and seven faces' affinities 0.3 and 0.4 eV off on average, and up to 0.9 and 1.2; the surface energy is untested."}, "notes": ["The band edges are the crystal's own, and leave out the face's states in the gap.", "The cut isn't flat, but goes round some atoms.", "The cut breaks 26.8 Sr–O (2.59 to 3.05 Å) and 8.9 Zn–O (2.08 Å) bonds per nm², for the two new faces together.", "The slab is bare and stoichiometric. A learned potential (PET-OMat) chose its cut and starting positions, from which r²SCAN relaxed it, with its middle held. A reconstruction may have been missed.", "The values leave out spin–orbit coupling.", "The remaining notes are on the crystal's structure and ground state.", "In a wide-gap oxide of Ti, V, Nb, Ta, Mo or W, the gap in r²SCAN is typically 0 to 15% below the measured edge of absorption, by our tests."], "caution": "Some of these results are doubtful; see the notes after them.", "values": {"surface_energy_J_per_m2": 1.05, "ionisation_energy_eV": 6.53, "electron_affinity_eV": 3.11, "ionisation_energy_hse06_eV": 7.39, "electron_affinity_hse06_eV": 2.79, "gap_at_face_eV": 2.96, "filled_surface_states_above_valence_top_eV": 0.46, "tensile_surface_stress_averaged_over_directions_N_per_m": 0.8, "outer_atoms_move_out_from_slab_middle_A": {"O": -0.21}}, "structure": {"cell": {"a": 5.575, "c": 8.031}, "sites": [["Sr", "4d", 0, 0.5, 0.25], ["Zn", "2a", 0, 0, 0], ["W", "2b", 0, 0, 0.5], ["O", "4e", 0, 0, 0.2609], ["O", "8h", 0.2187, 0.3024, 0]], "relaxed_in": "r²SCAN", "starting_structure": "a calculated one from the Materials Project", "slab": {"atoms": 60, "thickness_A": 16.7, "surface_cell": {"a": 5.57, "b": 8.03, "gamma": 90.0}}}, "ground_state": {"method": "r²SCAN", "program": "dft", "energy_above_hull_meV_per_atom": 0, "magnetic_order": "none"}, "notes_on_the_results": {"notes": ["The surface stress isn't converged with thickness: a thinner slab gives 0.3 N/m."]}, "run_times": {"this_property": ["The learned potential PET-OMat, first guess at the structure, which DFT may not use (10 atoms): 9 s on 4 vCPUs (AMD EPYC).", "The learned potential PET-OMat, screening and relaxations of candidate slabs, 3 runs (at most 128 atoms): from 80 s (1 face) to 15 min (12 faces) on 16 vCPUs (AMD EPYC), summing to 18 min.", "r²SCAN relaxation in a fixed cell, 6 runs (cell with vacuum): from 20 s (40 atoms, 9 k-points, 6 steps) to 75 s (100 atoms, 6 k-points, 9 steps) on 16 vCPUs (AMD EPYC), summing to 4.1 min.", "r²SCAN single point, 9 runs: from 13 s (20 atoms, 72 k-points) to 49 s (100 atoms, 12 k-points, cell with vacuum) on 16 vCPUs (AMD EPYC), summing to 3.4 min.", "r²SCAN single point, 3 runs: from 8 s (10 atoms, 108 k-points) to 30 s (40 atoms, 6 k-points, cell with vacuum) on 4 vCPUs (AMD EPYC), summing to 49 s.", "r²SCAN single point with band energies, 3 runs (12 k-points, cell with vacuum): from 51 s (60 atoms, bands at 22 k-points) to 2.1 min (100 atoms, bands at 22 k-points) on 16 vCPUs (AMD EPYC), summing to 4.0 min.", "r²SCAN single point with band energies (10 atoms, 4×4×4 k-mesh, bands at 1 k-point): 5 s on 4 vCPUs (AMD EPYC).", "HSE06 single point with band energies (10 atoms, 4×4×4 k-mesh, bands at 4 k-points): 14 s on 16 vCPUs (AMD EPYC).", "HSE06 single point, 3 runs (6 k-points, cell with vacuum): from 6.3 min (40 atoms) to 37 min (60 atoms) on 16 vCPUs (AMD EPYC), summing to 53 min.", "Together these used 22 vCPU-hours.", "These runs were for 3 cuts of its faces together."]}}